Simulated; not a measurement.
{"formula": "Na2Ni2USe4", "space_group": "P-1", "property": "plasma frequency and Fermi velocity", "method": {"name": "r²SCAN", "program": "The DFT code and BoltzTraP2 26.3.1", "known_error": "In our tests on 28 metals, its plasma frequencies missed the measured ones by 13% in the median and were mostly too high, most of all in the magnets Fe and FeSn, at 1.7 and 2.6 times the measured."}, "notes": ["BoltzTraP2 interpolated the bands from 1464 irreducible k-points. The sums over the Fermi surface are at 300 K, without spin–orbit coupling. The plasma frequency is Drude's, unscreened. All electrons are taken to have one mean free path λ, which isn't calculated. Correlations that make electrons heavier are left out.", "In reality an actinide's 5f bands are much changed by spin–orbit coupling and by correlation, which are left out, so these figures are only a rough guide wherever those bands reach the Fermi level.", "These are the figures of the magnetic order that is given, and can change much with that order.", "The remaining notes are on the crystal's structure and ground state.", "A partly filled 5f shell has several states in r²SCAN, and a calculation can end in one that is up to 0.1 eV per atom above the lowest, with another gap and another ranking of the magnetic orders. In our tests, r²SCAN's volumes for metals with moments on uranium ran from 4% too small to 7% too large. An order of the 5f electrons can distort a crystal far more here than it really does: in our tests it strained a cubic one by 3.5%.", "DFT can miss strong correlation in the 5f bands of uranium, so the real states at the Fermi level may be quite different.", "r²SCAN can give a metal moments that are too large, or that the real one lacks, and can choose the wrong order."], "caution": "The crystal's structure or ground state is in some doubt; see the notes after the results.", "structure": {"cell": {"a": 3.945, "b": 7.483, "c": 7.518, "alpha": 111.42, "beta": 91.55, "gamma": 105.01}, "sites": [["Na", "2i", 0.133, 0.2647, 0.5671], ["Ni", "2i", 0.3403, 0.6184, 0.0024], ["U", "1a", 0, 0, 0], ["Se", "2i", 0.1958, 0.4191, 0.203], ["Se", "2i", 0.489, 0.9572, 0.2507]], "relaxed_in": "r²SCAN", "starting_structure": "a calculated one from the Alexandria database"}, "values": {"plasma_frequency_eV": 1.16, "rms_fermi_velocity_1e5_m_per_s": 2.05, "resistivity_times_mean_free_path_1e-16_ohm_m2": 81.9, "lowest_plasma_frequency_eV": 0.21, "highest_plasma_frequency_eV": 1.79, "resistivity_times_mean_free_path_along_best_axis_1e-16_ohm_m2": 38.1, "resistivity_times_mean_free_path_along_worst_axis_1e-16_ohm_m2": null, "spin_polarisation_of_current_percent": 100}, "ground_state": {"method": "r²SCAN", "program": "dft", "energy_above_hull_meV_per_atom": 81, "magnetic_order": "ferrimagnetic", "kind_of_order_is_decided_in_this_method": false}, "notes_on_the_results": {"notes": ["The plasma frequency is 1.79 eV at 4° from a, 0.91 at 20° from b and 0.21 normal to the ab plane, with a root mean square of 1.16.", "The resistivity times λ is 38.1 × 10⁻¹⁶ Ω m² at 7° from a, 100 at 9° from [110] and 2300 normal to the ab plane, with a harmonic mean of 81.9. A product of over 999 isn't given as a value, since it is only rough, and the k-mesh's noise can make it far too low.", "The mean plasma frequency is 0.02 eV for the spin of the positive moments and 1.16 eV for the spin of the negative moments, which add in squares. In these sums the two spins have 0.00 and 0.27 states per eV and atom. With one relaxation time, the current's spin polarisation is 100%, in favour of the spin of the negative moments.", "The remaining notes are on the crystal's structure and ground state.", "The crystal's relaxation began in space group C2/m with 9 atoms in the primitive cell, and didn't keep that symmetry.", "The ground state's moments on uranium are the spins alone, without the orbital moments that spin–orbit coupling brings. The real moments on uranium, and their order, may be quite different, and in many such metals they vanish."]}, "run_times": {"this_property": ["r²SCAN single point with band energies, 6 runs (9 atoms, 480 k-points, spin-polarised): from 29 s (bands at 211 k-points) to 2.3 min (bands at 562 k-points) on 16 vCPUs, summing to 7.7 min.", "BoltzTraP2, band interpolation and Boltzmann transport, 3 runs (9 atoms): from 3 s (7 bands, 211 irreducible k-points) to 10 s (7 bands, 1,464 irreducible k-points) on 4 vCPUs (AMD EPYC), summing to 16 s.", "Together these used 2.1 vCPU-hours."]}}